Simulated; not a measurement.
{"formula": "Li6B4O9", "space_group": "P2_1/c", "property": "band gap under pressure", "method": {"name": "r²SCAN, from cells of slightly less and more volume with the shape and atoms relaxed, at 0 K", "program": "dft", "known_error": "In our tests of r²SCAN on nine mostly stiff crystals without moments, the gap's dE/d ln V was on average 1.0 eV from the measured one and its dE/dP 7 meV per GPa, though a soft crystal's error per GPa can be many times that."}, "notes": ["The remaining notes are on the crystal's structure and ground state.", "The gap in r²SCAN is typically 20 to 30% too narrow, by our tests."], "caution": "Some of these results are doubtful; see the notes after them.", "structure": {"cell": {"a": 3.301, "b": 23.332, "c": 9.555, "beta": 107.09}, "sites": [["Li", "4e", 0.1284, 0.2065, 0.3026], ["Li", "4e", 0.129, 0.5575, 0.4592], ["Li", "4e", 0.248, 0.0417, 0.4895], ["Li", "4e", 0.305, 0.7038, 0.6487], ["Li", "4e", 0.3526, 0.143, 0.0226], ["Li", "4e", 0.3644, 0.6199, 0.1815], ["B", "4e", 0.3756, 0.1479, 0.5645], ["B", "4e", 0.369, 0.586, 0.7028], ["B", "4e", 0.4218, 0.2429, 0.083], ["B", "4e", 0.496, 0.0234, 0.2376], ["O", "4e", 0.2166, 0.1405, 0.4208], ["O", "4e", 0.244, 0.6242, 0.5942], ["O", "4e", 0.2673, 0.2316, 0.9387], ["O", "4e", 0.3151, 0.5281, 0.6627], ["O", "4e", 0.3378, 0.5263, 0.1171], ["O", "4e", 0.446, 0.0979, 0.6505], ["O", "4e", 0.4632, 0.0692, 0.1456], ["O", "4e", 0.4826, 0.1995, 0.6383], ["O", "4e", 0.4684, 0.7015, 0.3125]], "relaxed_in": "r²SCAN", "starting_structure": "a measured one from the Crystallography Open Database"}, "values": {"gap_slope_with_pressure_meV_per_GPa": null, "gap_slope_with_log_volume_eV": null, "least_direct_gap_slope_with_log_volume_eV": null, "hydrostatic_bulk_modulus_GPa": null}, "ground_state": {"method": "r²SCAN", "program": "dft", "energy_above_hull_meV_per_atom": 8, "band_gap_eV": 5.66, "magnetic_order": "none"}, "notes_on_the_results": {"notes": ["Under pressure the structure rearranges, with atoms moving by up to 0.12 Å, so the numbers that follow may be far off, and don't count as results. With 2% less and more volume (steps of 0.02 in ln V), and the shape and atoms relaxed, the pressure changes by +1.01 and −0.93 GPa, which is a bulk modulus of 48.7 GPa. Each 1% of volume changes a by 0.57%, b by 0.30% and c by 0.47%, and the angles too. The r²SCAN gap changes by +104 meV when squeezed and by −99 meV when stretched, so dE/d ln V is −5.08 eV and dE/dP is 104.3 meV per GPa. The least direct gap changes by +125 meV when squeezed and by −125 meV when stretched, so its dE/d ln V is −6.24 eV and its dE/dP is 128.2 meV per GPa."]}, "run_times": {"this_property": ["r²SCAN relaxation in a fixed cell, 9 runs (76 atoms, 54 k-points): from 42 s to 3.3 min (both of those: 6 steps) on 16 vCPUs, summing to 16 min.", "r²SCAN single point with band energies, 3 runs (76 atoms): from 22 s (16 k-points, bands at 33 k-points) to 37 s (21 k-points, bands at 34 k-points) on 16 vCPUs, summing to 91 s.", "Together these used 4.6 vCPU-hours."]}}